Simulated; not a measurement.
{"formula": "CuAlOSe", "space_group": "P4/nmm", "property": "Seebeck coefficient against doping and temperature", "of": {"carriers": "holes"}, "method": {"name": "Boltzmann equation at a constant relaxation time, on r²SCAN's bands with spin–orbit coupling", "program": "The DFT code and BoltzTraP2 26.3.1", "known_error": "In our tests on six undoped semimetals at 300 K, it had the wrong sign in four, and missed the measured coefficients by 9 to 177 μV/K. In later tests with the DFT code on ScAs and WSi₂, whose bands overlap by over 1 eV, it had the right signs, and missed their small coefficients by up to 7 μV/K. Our only test on a doped crystal whose bands overlap by over 0.1 eV in r²SCAN was Cu₃SbSe₄, which is really a semiconductor, and there it missed measured coefficients by up to 340 μV/K. Our checks add no k-points between the lines that a note describes, so a value can occasionally be off by several times what they show, above all where many bands cross near an edge, as in a supercell."}, "notes": ["Each mass is that of one parabolic band with as many holes and the same conductivity or Seebeck coefficient. Those are of the holes alone, and count the undoped crystal's own among them.", "The values without an axis are for grains of all orientations side by side.", "While one sign of carrier conducts, the coefficient depends on how the relaxation time changes with energy, and not on its length. The second set of values has scattering in proportion to the density of states, which in doped crystals missed measurements by more, nearly always falling short, and sometimes had the wrong sign. Among undoped semimetals it had the measured sign in CoSi, NbP, NbAs, TaAs and ScAs, but on r²SCAN's bands not in Fe₂VAl.", "Doping only moves the Fermi level in the static crystal's bands, which is crude at 10²¹ per cm³. Phonon drag and polarons are left out, and whether the crystal can be so doped or so heated isn't calculated.", "The remaining notes are on the crystal's structure and ground state.", "r²SCAN puts Cu's and Ag's filled d levels too high, so such a compound's gap is typically 0.6 to 1.1 eV too narrow, and can close."], "caution": "Some of these results are doubtful; see the notes after them.", "values": {"net_doping_per_cm3": [1e+18, 1e+19, 1e+20, 1e+21], "seebeck_coefficient_microvolt_per_K": {"300 K": [39, 39, 40, 37], "600 K": [49, 50, 51, 55], "900 K": [49, 49, 51, 60]}, "seebeck_coefficient_with_scattering_by_density_of_states_microvolt_per_K": {"300 K": [7, 7, 11, 32], "600 K": [-20, -20, -15, 23], "900 K": [-32, -31, -28, 7]}, "seebeck_coefficient_by_axis_microvolt_per_K": {"a": {"300 K": [40, 40, 41, 39], "600 K": [50, 51, 52, 57], "900 K": [49, 50, 52, 62]}, "c": {"300 K": [25, 25, 23, 9], "600 K": [38, 37, 35, 16], "900 K": [37, 37, 36, 18]}}, "conductivity_over_relaxation_time_1e18_per_ohm_m_s": {"300 K": [78, 78, 81, 110], "600 K": [85, 85, 87, 110], "900 K": [92, 92, 94, 110]}, "conductivity_over_relaxation_time_by_axis_1e18_per_ohm_m_s": {"a": {"300 K": [110, 110, 110, 150], "600 K": [120, 120, 120, 150], "900 K": [130, 130, 130, 160]}, "c": {"300 K": [20, 20, 20, 22], "600 K": [18, 18, 18, 20], "900 K": [16, 16, 16, 18]}}, "undoped_seebeck_coefficient_microvolt_per_K": {"300 K": 39, "600 K": 49, "900 K": 49}, "undoped_seebeck_coefficient_with_scattering_by_density_of_states_microvolt_per_K": {"300 K": 7, "600 K": -20, "900 K": -32}, "undoped_seebeck_coefficient_by_axis_microvolt_per_K": {"a": {"300 K": 40, "600 K": 50, "900 K": 49}, "c": {"300 K": 25, "600 K": 38, "900 K": 37}}, "undoped_conductivity_over_relaxation_time_1e18_per_ohm_m_s": {"300 K": 78, "600 K": 85, "900 K": 92}, "undoped_conductivity_over_relaxation_time_by_axis_1e18_per_ohm_m_s": {"a": {"300 K": 110, "600 K": 120, "900 K": 130}, "c": {"300 K": 20, "600 K": 18, "900 K": 16}}, "undoped_carriers_of_each_sign_per_cm3": {"300 K": 8.3e+20, "600 K": 9.4e+20, "900 K": 1.1e+21}, "fermi_level_below_the_valence_band_top_eV": {"300 K": [0.09, 0.09, 0.1, 0.15], "600 K": [0.08, 0.08, 0.09, 0.14], "900 K": [0.07, 0.07, 0.08, 0.14]}, "conductivity_mass_in_electron_masses": {"300 K": [0.56, 0.56, 0.56, 0.58], "600 K": [0.59, 0.59, 0.59, 0.61], "900 K": [0.62, 0.62, 0.63, 0.64]}, "seebeck_mass_in_electron_masses": {"300 K": [3.3, 3.3, 3.3, 3.0], "600 K": [2.9, 2.9, 2.9, 2.7], "900 K": [2.5, 2.5, 2.5, 2.4]}, "highest_power_factor_over_relaxation_time_1e10_W_per_m_K2_s": {"300 K": 15, "600 K": 32, "900 K": 39}, "doping_at_that_power_factor_per_cm3": {"300 K": 8e+20, "600 K": 1e+21, "900 K": 1e+21}, "seebeck_coefficient_at_that_power_factor_microvolt_per_K": {"300 K": 38, "600 K": 55, "900 K": 60}, "overlap_of_these_bands_eV": 0.45}, "structure": {"origin_choice": 2, "cell": {"a": 3.521, "c": 8.746}, "sites": [["Cu", "2a", 0.75, 0.25, 0], ["Al", "2c", 0.25, 0.25, 0.4087], ["O", "2b", 0.75, 0.25, 0.5], ["Se", "2c", 0.25, 0.25, 0.7985]], "relaxed_in": "r²SCAN", "starting_structure": "a calculated one from the Open Quantum Materials Database"}, "ground_state": {"method": "r²SCAN", "program": "dft", "energy_above_hull_meV_per_atom": 447, "magnetic_order": "none"}, "notes_on_the_results": {"notes": ["The undoped crystal's own electrons and holes change the coefficient by 10 μV/K or more up to 10²¹ per cm³ at 300 K, up to 10²¹ at 600 K and up to 10²¹ at 900 K, and the second set's often at heavier doping and lower temperature too. Those values hang on the overlap, and on giving electrons and holes the same relaxation time. r²SCAN can close a real gap. HSE06 gives these bands no gap.", "The bands have an overlap of 0.45 eV, against an overlap of 0.46 eV without spin–orbit coupling. A narrow gap or an overlap can change much with the method, and these results with it.", "Within 0.3 eV of their top, the valence bands have maxima at a point near k = (0.34, 0, 0.5) (4 valleys), at Z (one valley, 0.06 eV lower) and at Z (one valley, 0.23 eV lower). Here k is in the reciprocal axes of the conventional cell. Valleys with a barrier of under 15 meV between them count as one. Where two bands cross, the interpolation can make the crossing look like a valley.", "The sums count the calculated bands' states within 1.2 eV of the band edges, with BoltzTraP2's limit on the Fermi function's argument (fd._FD_XMAX) set to 60. For the second set, our script finds the mean squared velocity at each energy in bins of 0.005 meV, on up to eight randomly shifted k-meshes.", "BoltzTraP2 interpolated the bands from 1,205 k-points that symmetry leaves distinct, and misses further points near the edges by about 2 meV. The crystal's lattice planes lie up to 8.7 Å apart, so each k-point near a band edge was put on a line of 12 across the zone, at right angles to those planes. As a check, the sums were repeated with lines of half as many, and with a Fourier series that is smoother from one line to the next, and on a coarser mesh of the interpolated bands, each time with other random shifts. That changes the given tables of Seebeck coefficients and conductivities by 1% or less, with a coefficient's size taken as at least 86 μV/K and at most 500.", "If the real crystal has a gap, even HSE06 may leave it too narrow or closed, since the structure was relaxed without one, which can move the bonds that set it.", "The undoped values hang on the overlap, and the coefficient above all on the assumption that electrons and holes have the same relaxation time. At 600 and 900 K the two sets disagree even in its sign, so the bands alone don't settle it.", "The highest power factor is sought among the dopings of 10¹⁷ to 10²¹ per cm³ that give the coefficient the carriers' own sign, and leave the Fermi level within 0.5 eV of the overlap. At 600 and 900 K it is still rising at one of those limits. At 300, 600 and 900 K its coefficient is under 100 μV/K in size, so the carriers' own conduction of heat would leave a poor thermoelectric."]}, "run_times": {"this_property": ["r²SCAN+SOC single point with band energies, 4 runs (8 atoms, 486 k-points): from 13 s (bands at 50 k-points) to 24 s (bands at 252 k-points) on 16 vCPUs (AMD EPYC), summing to 84 s.", "r²SCAN+SOC single point with band energies, 3 runs (8 atoms, 486 k-points, bands at 167 k-points): 1.8 to 2.9 min each on 4 vCPUs (Intel Xeon), summing to 7.0 min.", "BoltzTraP2, band interpolation and Boltzmann transport, 4 runs (8 atoms, 6 bands): from 34 s to 79 s (both of those: 1,205 irreducible k-points) on 4 vCPUs (AMD EPYC), summing to 4.0 min.", "BoltzTraP2, band interpolation and search for valleys (8 atoms, 6 bands, 710 irreducible k-points): 26 s on 4 vCPUs (AMD EPYC).", "Together these used 68 vCPU-minutes."]}}